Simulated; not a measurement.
{"formula": "RbI", "space_group": "Fm-3m", "property": "the electronic and static permittivities, Born charges and optical vibrations at Γ", "method": {"name": "the dielectric response, starting from the crystal as relaxed in RPBE", "program": "our DFT code", "run_in": "RPBE", "as_run": ["Our DFT code calculated the response to a field and the vibrations at Γ by perturbation theory in RPBE, for the relaxed crystal."], "by_quantity": ["birefringence: RPBE, of the electrons alone, at long wavelengths; in size", "refractive index: RPBE, of the electrons alone, at long wavelengths"], "in_general": "Perturbation theory gives the electronic permittivity and, except in most magnets, the Born charges. Where it can't take the ground state's functional, another stands in. Harmonic vibrations give the ions' part. Against measurements, r²SCAN's electronic permittivity was typically 5% off (HSE06's 2%), at worst 31% high or 66% low, and the top frequency 3%. Across 120 crystals, r²SCAN's static permittivity was typically 4% off below 20, and 21% above. Our DFT code gives the electrons' response and force constants. A repeat uses VASP. Our own scripts take slopes where runs give only forces or Berry phases, impose symmetry and sum rules, find the modes, and apply Gonze and Lee's formulas."}, "notes": ["Our DFT code calculated the response to a field and the vibrations at Γ by perturbation theory in RPBE, for the relaxed crystal."], "values": {"electronic_permittivity": 2.51, "static_permittivity": 6.9, "refractive_index": 1.584, "birefringence": 0, "lowest_optical_vibration_at_Γ_in_cm⁻¹": 52, "highest_vibration_at_Γ_without_the_longitudinal_shift_in_cm⁻¹": 52, "highest_vibration_at_Γ_with_the_longitudinal_shift_in_cm⁻¹": 86}, "structure": {"cell": {"a": 7.752}, "sites": [["Rb", "4a", 0, 0, 0], ["I", "4b", 0.5, 0.5, 0.5]], "relaxed_in": "RPBE", "starting_structure": "a measured one from the Crystallography Open Database"}, "notes_on_the_results": {"notes": ["Electronic permittivity ε∞, with the ions held: 2.51. Well below the gap and above the vibrations, the mean gives a refractive index of 1.584.", "Born charges in e, as means over directions: Rb +1.20, I −1.20.", "Static permittivity, with the ions free and the cell held: 6.89. The ions' part comes from the vibration at 52 cm⁻¹, whose kinetic energy is 60% Rb and 40% I.", "Optical vibrations at Γ, without the longitudinal shift, in cm⁻¹: 52* (×3). Those marked * are infrared-active. With the field that a long polar wave brings, the highest frequency in any direction is 86 cm⁻¹."]}, "run_times": {"this_calculation": ["Our DFT code, RPBE DFPT Γ-point phonons, permittivity and Born charges with their ground state (2 atoms, 5×5×5 k-mesh, 6×6×6 k-mesh for the field's response in a reduced basis): 24 s on 4 vCPUs (Intel Xeon)."]}}